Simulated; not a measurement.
{"formula": "TbCl2F", "space_group": "C2/c", "property": "electronic permittivity and Born charges", "method": {"name": "HSE06 perturbation theory, with the ions held, on the structure from r²SCAN", "program": "our DFT code", "known_error": "In our tests of HSE06 on 19 crystals without moments, the electronic permittivity was typically 2% from the measured one, and at worst 35% too low, but no tested crystal had 4f in the core."}, "notes": ["The indices and the reflectance, at normal incidence, hold well below the gap and above the vibrations, and the polarisability is by Clausius and Mossotti's relation. A single permittivity is a mean over directions, and the single index and the reflectance follow from the mean electronic permittivity. The principal indices are listed lowest first, and the birefringence is their spread.", "Tensors have x along a and y in the plane of a and b, and a Born tensor is that of the atom at its site's listed position, with a row for each direction of the field.", "The structure's stability wasn't tested in HSE06.", "The remaining notes are on the crystal's structure and ground state.", "Tb is calculated as trivalent, with its 4f electrons held in the core, so their moment and levels are left out. Its PAW file is pslibrary's, regenerated with an added f projector that was set by agreement with VASP.", "Tb's filled 4f level can really lie above the anions' bands, and narrow the gap greatly.", "The gap in r²SCAN is usually too narrow, unless a real 4f level lies inside it."], "structure": {"cell": {"a": 8.884, "b": 5.808, "c": 6.827, "beta": 109.79}, "sites": [["Tb", "4e", 0, 0.2316, 0.25], ["Cl", "8f", 0.1896, 0.4732, 0.6059], ["F", "4a", 0, 0, 0]], "relaxed_in": "r²SCAN", "starting_structure": "a calculated one from the Materials Project"}, "values": {"electronic_permittivity": 3.17, "refractive_index": 1.78, "principal_refractive_indices": [1.747, 1.778, 1.818], "birefringence": 0.071, "reflectance_below_the_gap": 0.079, "electronic_polarisability_Å3_per_formula_unit": 8.31, "electronic_permittivity_tensor": [[3.26, 0, 0.07], [0, 3.05, 0], [0.07, 0, 3.2]], "born_charges_e": [{"site": "Tb", "mean": 4.02, "tensor": [[4.01, 0, -0.04], [0, 3.85, 0], [-0.02, 0, 4.21]]}, {"site": "Cl", "mean": -1.25, "tensor": [[-1.46, 0.54, -0.14], [0.56, -1.1, -0.31], [-0.14, -0.34, -1.19]]}, {"site": "F", "mean": -1.52, "tensor": [[-1.09, 0.35, 0.33], [0.36, -1.65, -1.0], [0.29, -0.88, -1.84]]}]}, "ground_state": {"method": "r²SCAN", "program": "our DFT code", "energy_above_hull_meV_per_atom": 2, "magnetic_order_without_4f_moments": "none"}, "run_times": {"this_property": ["Our DFT code, HSE06 single point (8 atoms, 18 k-points): 15 s on 16 vCPUs (AMD EPYC).", "Our DFT code, HSE06 DFPT permittivity and Born charges with their ground state (8 atoms, 18 k-points, 32-point k-mesh for the field's response in a reduced basis, 384-point k-mesh for the sum of the electric susceptibility, 18-point k-mesh for the exact exchange in that response): 11 min on 16 vCPUs (Intel Xeon).", "Together these used 2.9 vCPU-hours."]}}